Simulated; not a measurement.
{"formula": "MnAgAu4", "space_group": "P4/mmm", "property": "relaxed structure and formation energy", "method": {"name": "r²SCAN", "program": "dft", "known_error": "On magnetic metals in our tests, it missed measured formation enthalpies by 0.08 eV per atom and volumes by 2% on average. Its competing phases and elements may have used any of our builds. Put on one zero, their energies agreed within 0.13 meV per atom in nine of ten, but about one magnetic run in fifty ended in another state."}, "notes": ["A learned potential took the relaxation's first steps, and DFT finished it. No distortion of lower symmetry was looked for, except any that an order of spins or orbitals brings, so the crystal may be unstable against one.", "The values with spin–orbit coupling rest on a further run, with no atom moved and the spins started along c. All the others leave it out.", "The hull is built from a list of measured and predicted phases of these elements, in the same method. Most of those were relaxed by a learned potential and then loosely by DFT, which in a few left the potential's cell as it was.", "In our tests the cohesive energies of 22 transition metals missed by 0.4 eV per atom on average, and a compound carries its elements' errors in proportion.", "The states at the Fermi level are averaged over about 0.1 eV.", "A label such as Au1 counts that element's sites, in the structure's order.", "The formation energy is relative to antiferromagnetic δ-Mn (lower in r²SCAN than its usual form), fcc Ag and fcc Au.", "Our list of phases has no other structure of this formula, so none was compared.", "r²SCAN can give a metal moments that are too large, or that the real one lacks, and can choose the wrong order."], "caution": "Some of these results are doubtful; see the notes after them.", "values": {"formation_energy_eV_per_atom": -0.159, "energy_above_hull_meV_per_atom": 25, "cohesive_energy_eV_per_atom": 3.46, "band_gap_eV": 0.0, "states_at_fermi_level_per_eV_per_atom": 0.32, "unenhanced_sommerfeld_coefficient_mJ_per_K2_per_mol_of_atoms": 0.76, "density_g_per_cm3": 15.26, "volume_Å3_per_atom": 17.24, "magnetic_order": "antiferromagnetic", "kind_of_order_is_decided_in_this_method": true, "net_moment_μB_per_formula_unit": 0.0, "formation_energy_with_spin_orbit_eV_per_atom": -0.161, "band_gap_with_spin_orbit_eV": 0.0, "states_at_fermi_level_with_spin_orbit_per_eV_per_atom": 0.33, "dimensions_of_bonding": 3, "is_polar": false, "nearest_neighbours_Å": {"Mn–Au": 2.8, "Ag–Au": 2.85}, "neighbours": {"Mn": "10 Au (8 at 2.80 and 2 at 2.92 Å)", "Ag": "10 Au (8 at 2.85 and 2 at 3.02 Å)", "Au1": "4 Ag at 2.85 Å, 5 Au (4 at 2.86 and 1 at 3.00 Å) and 1 Mn at 2.92 Å", "Au2": "4 Mn at 2.80 Å, 5 Au (1 at 2.81 and 4 at 2.86 Å) and 1 Ag at 3.02 Å"}, "shortest_distances_of_other_pairs_Å": {"Mn–Mn": 3.42, "Ag–Ag": 3.42}, "lowest_mixture_of_other_formulas": [{"formula": "MnAu4", "space_group": "I4/m", "share_of_atoms": 0.417, "formation_energy_eV_per_atom": -0.199, "structure_is_from": "the Materials Project"}, {"formula": "AgAu", "space_group": "P4/mmm", "share_of_atoms": 0.333, "formation_energy_eV_per_atom": -0.079, "structure_is_by_analogy": true}, {"formula": "MnAu2", "space_group": "I4/mmm", "share_of_atoms": 0.25, "formation_energy_eV_per_atom": -0.299, "structure_is_from": "the Materials Project"}], "energy_above_that_mixture_meV_per_atom": 25}, "structure": {"cell": {"a": 3.419, "c": 8.847}, "sites": [["Mn", "1a", 0, 0, 0], ["Ag", "1d", 0.5, 0.5, 0.5], ["Au", "2g", 0, 0, 0.3304], ["Au", "2h", 0.5, 0.5, 0.1587]], "relaxed_in": "r²SCAN", "before_relaxation": {"source": "a calculated one from the Alexandria database", "space_group": "P4/mmm", "cell": {"a": 3.446, "c": 8.915}, "sites": [["Mn", "1a", 0, 0, 0], ["Ag", "1d", 0.5, 0.5, 0.5], ["Au", "2g", 0, 0, 0.3293], ["Au", "2h", 0.5, 0.5, 0.1579]]}}, "notes_on_the_results": {"notes": ["In a separate calculation of its elastic constants at 0 K, a strain lowered the structure's energy, so it came out mechanically unstable. These values are for it undistorted."]}, "run_times": {"relaxation_and_ground_state": ["The learned potential PET-OMat, first guess at the structure, which DFT may not use (6 atoms): 13 s on 4 vCPUs (Intel Xeon).", "r²SCAN single point, 10 runs (spin-polarised): from 14 s (6 atoms, 100 k-points) to 60 s (12 atoms, 150 k-points, light settings) on 4 vCPUs (Intel Xeon), summing to 4.8 min.", "r²SCAN single point, 2 runs (spin-polarised): 18 s (12 atoms, 392 k-points) and 30 s (24 atoms, 72 k-points, light settings) on 16 vCPUs (Intel Xeon).", "r²SCAN relaxation, 2 runs (spin-polarised): 25 s (6 atoms, 384 k-points, 6 steps) and 30 s (12 atoms, 392 k-points, 5 steps) on 16 vCPUs (Intel Xeon).", "r²SCAN single point (12 atoms, 392 k-points, spin-polarised): 1.9 min on 16 vCPUs (Intel Xeon).", "r²SCAN relaxation (12 atoms, 392 k-points, spin-polarised, 5 steps): 9.6 min on 16 vCPUs (Intel Xeon).", "r²SCAN single point with band energies (12 atoms, 392 k-points, bands at 126 k-points, spin-polarised): 30 s on 16 vCPUs (Intel Xeon).", "r²SCAN single point with density of states (12 atoms, 98 k-points, 784-point k-mesh for the density of states, spin-polarised): 19 s on 16 vCPUs (Intel Xeon).", "r²SCAN+SOC single point with density of states (12 atoms, 98 k-points, 784-point k-mesh for the density of states): 82 s on 16 vCPUs (Intel Xeon).", "Together these used 4.5 vCPU-hours."]}}